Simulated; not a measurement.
{"formula": "Cs8I4Br3", "space_group": "C2/m", "property": "Bader charges", "method": {"name": "r²SCAN+rVV10, with Bader's analysis of the density", "program": "our DFT code", "known_error": "In our tests on over 100 crystals, our DFT code's and VASP's mean charges of an element differed by 0.01 e in the median, and by about 0.3 e at most, in perchlorates, where our DFT code's match a calculation with all the electrons."}, "notes": ["Sites are numbered by element in the order of the structure's list, and are given only where an element's atoms differ by 0.05 e or more.", "A Bader charge is not an oxidation state: in a salt it's usually smaller, and in an alloy it also counts how the atoms share the space.", "Our own script averages the atoms' charges, and gives any maximum of the density on a bond between two like atoms of a non-metal or metalloid to those atoms.", "The values leave out spin–orbit coupling.", "The remaining notes are on the crystal's structure and ground state.", "r²SCAN+rVV10 can choose the wrong magnetic order, or give one to a crystal that really has none."], "caution": "The crystal's structure or ground state is in some doubt; see the notes after the results.", "structure": {"cell": {"a": 14.968, "b": 14.963, "c": 10.598, "beta": 135.09}, "sites": [["Cs", "4g", 0, 0.2549, 0], ["Cs", "4h", 0, 0.244, 0.5], ["Cs", "4i", 0.2487, 0, 0.509], ["Cs", "4i", 0.2486, 0, 0.9873], ["I", "2a", 0, 0, 0], ["I", "2d", 0, 0.5, 0.5], ["I", "4e", 0.25, 0.25, 0], ["Br", "2c", 0, 0, 0.5], ["Br", "4f", 0.25, 0.25, 0.5]], "relaxed_in": "r²SCAN+rVV10", "starting_structure": "a calculated one from the Alexandria database"}, "values": {"mean_charges_e": {"Cs": 0.78, "I": -0.82, "Br": -0.86}, "charges_of_unlike_sites_e": {"Cs1": 0.77, "Cs2": 0.82, "Cs3": 0.77, "Cs4": 0.76}, "mean_basin_volumes_Å3": {"Cs": 45.7, "I": 62.8, "Br": 52.3}, "electrons_outside_the_atoms_per_formula_unit": 0.4}, "ground_state": {"method": "r²SCAN+rVV10", "program": "our DFT code", "energy_above_hull_meV_per_atom": 62, "magnetic_order": "ferromagnetic", "kind_of_order_is_decided_in_this_method": false}, "notes_on_the_results": {"notes": ["The density has maxima away from the nuclei, whose 0.40 electrons per formula unit belong to no atom.", "The basins leave out 8% of the cell, where the density is under 0.001 electrons per bohr³ or belongs to no atom.", "The remaining notes are on the crystal's structure and ground state.", "The magnetic order is undecided, since a rougher run with opposed spins, which are slight within the atomic spheres, ended near or below parallel spins and wasn't followed up.", "In r²SCAN+rVV10, a gap as narrow as this crystal's is often half the real one, or less."]}, "run_times": {"this_property": ["Our DFT code, r²SCAN+rVV10 single point with Bader charges (15 atoms, 48 k-points, spin-polarised): 67 s on 16 vCPUs (Intel Xeon)."]}}